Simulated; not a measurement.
{"formula": "MnPd3Au2", "space_group": "Cmmm", "property": "electric field gradients and quadrupole couplings", "method": {"name": "r²SCAN", "program": "our DFT code", "known_error": "These runs use our DFT code's usual PAW data, as the ground state did."}, "notes": ["The gradients are for atoms at rest. Vzz is the tensor's principal value of largest size. A coupling is the size of eQVzz/h, for the isotope's tabulated quadrupole moment Q (Stone, IAEA, INDC(NDS)-0833, 2021). A site's number counts its element's sites in the structure's order.", "Spin–orbit coupling is left out, which can move the gradients at and beside Au. In our tests it moved some heavy elements' by next to nothing, and Bi's in Bi₂Se₃ by over half.", "The gradients are those of the magnetic state, whose order, uneven filling of the orbitals or slight distortion can give a site a gradient or an asymmetry that the structure's symmetry forbids. Where it makes a site's atoms differ, the largest is given. An NQR line leaves out the hyperfine field of that order, which would split it.", "The remaining notes are on the crystal's structure and ground state.", "r²SCAN can give a metal moments that are too large, or that the real one lacks, and can choose the wrong order."], "caution": "Some of these results are doubtful; see the notes after them.", "values": {"sites": {"Mn": {"Vzz_1e21_V_per_m2": -0.68, "asymmetry": 0.43, "isotope": "55Mn", "quadrupole_coupling_size_MHz": 5.45, "highest_NQR_line_MHz": 1.58}, "Pd1": {"Vzz_1e21_V_per_m2": -2.98, "asymmetry": 0.07, "isotope": "105Pd", "quadrupole_coupling_size_MHz": 47.6, "highest_NQR_line_MHz": 14.3}, "Pd2": {"Vzz_1e21_V_per_m2": 3.23, "asymmetry": 0.78, "isotope": "105Pd", "quadrupole_coupling_size_MHz": 51.5, "highest_NQR_line_MHz": 14.1}, "Au1": {"Vzz_1e21_V_per_m2": -4.34, "asymmetry": 0.39, "Vzz_axis": "along c", "isotope": "197Au", "quadrupole_coupling_size_MHz": 57.4, "highest_NQR_line_MHz": 29.5}, "Au2": {"Vzz_1e21_V_per_m2": 3.98, "asymmetry": 0.56, "Vzz_axis": "along b", "isotope": "197Au", "quadrupole_coupling_size_MHz": 52.6, "highest_NQR_line_MHz": 27.6}, "Au3": {"Vzz_1e21_V_per_m2": -1.34, "asymmetry": 0.82, "Vzz_axis": "along b", "isotope": "197Au", "quadrupole_coupling_size_MHz": 17.7, "highest_NQR_line_MHz": 9.77}}}, "structure": {"cell": {"a": 4.094, "b": 12.265, "c": 7.521}, "sites": [["Mn", "4i", 0, 0.1631, 0], ["Pd", "4k", 0, 0, 0.2455], ["Pd", "8n", 0, 0.3298, 0.2346], ["Au", "2b", 0.5, 0, 0], ["Au", "2c", 0.5, 0, 0.5], ["Au", "4j", 0, 0.168, 0.5]], "relaxed_in": "r²SCAN", "starting_structure": "a calculated one from the Alexandria database"}, "ground_state": {"method": "r²SCAN", "program": "our DFT code", "energy_above_hull_meV_per_atom": 18, "magnetic_order": "antiferromagnetic"}, "notes_on_the_results": {"notes": ["At Au2, a coarser mesh of k-points changes the gradient by 6%.", "At Au3, a coarser mesh of k-points changes the gradient by 13%.", "By Löwdin's projections in our DFT code, Au1's d orbitals hold 9.70 electrons, and dxy + dx²−y² − (dxz + dyz)/2 − dz² is −0.01, with z along the axis of Vzz; Au2's d orbitals hold 9.75 electrons, and dxy + dx²−y² − (dxz + dyz)/2 − dz² is −0.01, with z along the axis of Vzz; Au3's d orbitals hold 9.75 electrons, and dxy + dx²−y² − (dxz + dyz)/2 − dz² is +0.01, with z along the axis of Vzz. These counts move charge from anions to cations, so they compare only between sites with like neighbours, and to about 0.03 electron. A positive imbalance makes Vzz more positive, but uneven p orbitals, which aren't counted, often outweigh it.", "The gradient at Pd1 and Pd2 is what is left of large parts that cancel. In our repeats of gradients over 0.3 × 10²¹ V/m² that passed our other checks, our DFT code's and VASP's sizes differed by over a quarter at 3 of 36 sites of Pd.", "The gradient at Au1, Au2 and Au3 is less sure than the known error says. Those of linear gold(I) were 11 to 38% too small, and those of square-planar gold(III) up to 1.9 mm/s off, most of all where the measured one is near zero.", "At Mn, Pd1 and Pd2, a coarser mesh of k-points may change the gradient by up to a quarter, or by 0.04 × 10²¹ V/m² where it is small.", "Where the asymmetry is near 1, Vzz's sign and axis say little.", "The remaining notes are on the crystal's structure and ground state.", "The crystal lies 18 meV per atom above another structure of this formula, one built by analogy with a form of TiPd₃Au₂, in space group Cmmm too but with its atoms arranged differently."]}, "run_times": {"this_property": ["Our DFT code, r²SCAN single point with electric field gradients, 3 runs (24 atoms, 576 k-points, spin-polarised): 3.3 to 7.0 min each on 16 vCPUs (Intel Xeon), summing to 14 min.", "Our DFT code, r²SCAN search for the lowest filling of the orbitals with electric field gradients (24 atoms, 576 k-points, spin-polarised): 4.0 min on 16 vCPUs (Intel Xeon).", "Our DFT code, r²SCAN single point with electric field gradients on a coarser k-mesh as a check (24 atoms, 288 k-points, spin-polarised): 2.5 min on 16 vCPUs (Intel Xeon).", "Our DFT code, r²SCAN single point (24 atoms, 288 k-points, spin-polarised): 6.6 min on 16 vCPUs (Intel Xeon).", "Together these used 7.2 vCPU-hours."]}}